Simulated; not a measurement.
{"formula": "LiTi2O4", "space_group": "Fd-3m", "property": "the optical frequencies, with the atoms that move in each", "method": {"name": "lattice dynamics at Γ, starting from the crystal as relaxed in r²SCAN+rVV10", "program": "our DFT code", "run_in": "r²SCAN+rVV10", "as_run": ["Our DFT code calculated the vibrations at Γ from displacements in r²SCAN+rVV10, for the relaxed crystal, in its magnetic order."], "in_general": "The harmonic frequencies at the zone centre of the primitive cell are calculated in the ground state's own method and magnetic order, for a metal or an insulator. They leave out the longitudinal shift, anharmonicity and the rest of the zone, so they can't show that a crystal is stable. Against 15 or more crystals' measurements, r²SCAN's and HSE06's highest frequency was typically 2 or 3% off, more if soft. Our DFT code gives the force constants, or VASP the forces on displaced atoms, from which our own scripts take them. The scripts impose the crystal's symmetry and the acoustic sum rule, and find the modes.", "caveats": ["The ground state's runs didn't search the filling of the open d or f shell, so a state of lower energy, perhaps with a gap, may have been missed."]}, "notes": ["Our DFT code calculated the vibrations at Γ from displacements in r²SCAN+rVV10, for the relaxed crystal, in its magnetic order."], "structure": {"origin_choice": 2, "cell": {"a": 8.365}, "sites": [["Li", "8a", 0.125, 0.125, 0.125], ["Ti", "16d", 0.5, 0.5, 0.5], ["O", "32e", 0.2621, 0.2621, 0.2621]], "relaxed_in": "r²SCAN+rVV10", "starting_structure": "a measured one from the Crystallography Open Database"}, "values": {"lowest_optical_vibration_at_Γ_in_cm⁻¹": 119, "highest_vibration_at_Γ_without_the_longitudinal_shift_in_cm⁻¹": 641}, "notes_on_the_results": {"notes": ["Optical vibrations at Γ in cm⁻¹, each with the element that has the largest share of its kinetic energy: 119 (×3, 89% Ti), 208 (×2, 100% Ti), 286 (×3, 62% Ti), 370 (×3, 84% Li), 378 (×3, 89% O), 390 (×3, 50% Li), 394 (×2, 100% O), 409 (×3, 100% O), 425 (×3, 58% O), 475 (×2, 100% O), 476 (×3, 84% O), 508 (80% Ti), 523 (×3, 100% O), 576 (×3, 59% O), 603 (80% O), 641 (100% O).", "Each element's frequency in cm⁻¹, if one of its atoms moved in every primitive cell, all in step, with the other atoms held, as a root mean square over sites and directions: Li 379, Ti 317 and O 454. The root mean square of all the frequencies at Γ, with the three acoustic ones as zero, is 408 cm⁻¹."]}, "run_times": {"this_calculation": ["Our DFT code, r²SCAN+rVV10 finite-difference Γ-point phonons with their ground state (14 atoms, 9×9×9 k-mesh, spin-polarised): 8.3 min on 16 vCPUs (AMD EPYC)."]}}